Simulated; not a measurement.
{"formula": "PuHBr2", "space_group": "R3m", "property": "a calculation that gave no result", "of": {"calculation": "an absorption spectrum", "settings": {"gap": "HSE06", "wavelength": 589, "thickness": 500}}, "method": {"name": "an absorption spectrum, for the crystal as relaxed in r²SCAN+rVV10", "program": "dft"}, "notes": ["The remaining notes are on the crystal's structure and ground state.", "A partly filled 5f shell has several states in r²SCAN, and a calculation can end in one that is up to 0.1 eV per atom above the lowest, with another gap and another ranking of the magnetic orders.", "With moments on an open 5f shell, the gap in r²SCAN+rVV10 was typically one to two thirds of HSE06's in our tests, both without spin–orbit coupling, which may narrow them.", "r²SCAN+rVV10 can choose the wrong magnetic order, or give one to a crystal that really has none."], "caution": "The crystal's structure or ground state is in some doubt; see the notes after the results.", "structure": {"cell": {"a": 3.936, "c": 20.999}, "sites": [["Pu", "3a", 0, 0, 0], ["H", "3a", 0, 0, 0.3332], ["Br", "3a", 0, 0, 0.5744], ["Br", "3a", 0, 0, 0.7589]], "relaxed_in": "r²SCAN+rVV10", "starting_structure": "a calculated one from the Alexandria database"}, "ground_state": {"method": "r²SCAN+rVV10", "program": "dft", "energy_above_hull_meV_per_atom": 0, "magnetic_order": "ferrimagnetic"}, "notes_on_the_results": {"notes": ["The electrons settled in another state when the spectrum was calculated.", "The remaining notes are on the crystal's structure and ground state.", "The crystal's relaxation began in space group Cm with 4 atoms in the primitive cell, and ended within 0.03 Å of the higher symmetry of space group R3m.", "The ground state's moments on plutonium are the spins alone, without the orbital moments that spin–orbit coupling brings. The real moments on plutonium, and their order, may be quite different, or they may vanish.", "Its opposed Pu moments are equal, as in an antiferromagnet, and it counts as ferrimagnetic only because the cell that was calculated lacks the symmetry that relates their sites in the structure that is given.", "In its magnetic order, a distortion shifts atoms by up to 0.05 Å, which is averaged out in the structure that is given."]}, "run_times": {"this_calculation": ["r²SCAN+rVV10 single point with independent-particle optics, with its SCF unconverged (16 atoms, 128 k-points, 118 empty bands, spin-polarised): 11 min on 16 vCPUs (Intel Xeon).", "r²SCAN+rVV10 single point with independent-particle optics (16 atoms, 128 k-points, 1 k-point for the optics, 72 empty bands, spin-polarised): 21 min on 16 vCPUs (Intel Xeon).", "Together these used 8.6 vCPU-hours."]}}